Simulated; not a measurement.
{"formula": "Ba2Sr2Bi2S", "space_group": "I4/mmm", "property": "Seebeck coefficient against doping and temperature", "of": {"carriers": "holes"}, "method": {"name": "Boltzmann equation at a constant relaxation time, on r²SCAN's bands with spin–orbit coupling and without rVV10", "program": "The DFT code and BoltzTraP2 26.3.1", "known_error": "In our tests on 18 doped crystals with gaps under 1 eV in r²SCAN, it missed 76 measured coefficients by 24 μV/K in the median, and nine in ten by under 100. Our checks add no k-points between the lines that a note describes, so a value can occasionally be off by several times what they show, above all where many bands cross near an edge, as in a supercell."}, "notes": ["The undoped values hang on the gap, and the coefficient above all on the assumption that electrons and holes have the same relaxation time. At 300 K they hold only for a perfect crystal, since a real one's defects can outnumber so few carriers.", "Each mass is that of one parabolic band with as many holes and the same conductivity or Seebeck coefficient. Those are of the holes alone, and count the undoped crystal's own among them.", "The values without an axis are for grains of all orientations side by side.", "While one sign of carrier conducts, the coefficient depends on how the relaxation time changes with energy, and not on its length. The second set of values has scattering in proportion to the density of states, which in doped crystals missed measurements by more, nearly always falling short, and sometimes had the wrong sign.", "The highest power factor is sought among the dopings of 10¹⁷ to 10²¹ per cm³ that give the coefficient the carriers' own sign, and leave the Fermi level within 0.5 eV of the gap.", "Doping only moves the Fermi level in the static crystal's bands, which is crude at 10²¹ per cm³. Phonon drag and polarons are left out, and whether the crystal can be so doped or so heated isn't calculated.", "The remaining notes are on the crystal's structure and ground state.", "The ground state's two gaps alone don't show whether spin–orbit coupling has inverted the bands.", "Without spin–orbit coupling, the gap in r²SCAN+rVV10 of a compound of Pb, Bi or Po can be far wider than the real one, as it is in PbTe and Bi₂Te₃.", "With spin–orbit coupling a gap in r²SCAN+rVV10 is usually too narrow, unless the bands are inverted, so it needn't be nearer the real one than the gap without."], "caution": "Some of these results are doubtful; see the notes after them.", "values": {"net_doping_per_cm3": [1e+18, 1e+19, 1e+20, 1e+21], "seebeck_coefficient_microvolt_per_K": {"300 K": [446, 255, 94, 16], "600 K": [444, 340, 157, 37], "900 K": [24, 315, 202, 61]}, "seebeck_coefficient_with_scattering_by_density_of_states_microvolt_per_K": {"300 K": [360, 180, 57, -29], "600 K": [245, 274, 105, -30], "900 K": [-169, 158, 141, -15]}, "seebeck_coefficient_by_axis_microvolt_per_K": {"a": {"300 K": [474, 278, 101, 20], "600 K": [436, 353, 164, 43], "900 K": [-12, 310, 209, 68]}, "c": {"300 K": [399, 210, 70, -6], "600 K": [467, 305, 131, 1], "900 K": [231, 330, 174, 19]}}, "conductivity_over_relaxation_time_1e18_per_ohm_m_s": {"300 K": [0.076, 0.74, 6.2, 25], "600 K": [0.069, 0.59, 5.3, 24], "900 K": [0.29, 0.54, 4.3, 22]}, "conductivity_over_relaxation_time_by_axis_1e18_per_ohm_m_s": {"a": {"300 K": [0.072, 0.73, 7.2, 32], "600 K": [0.077, 0.66, 6.2, 31], "900 K": [0.37, 0.64, 5.1, 28]}, "c": {"300 K": [0.083, 0.75, 4.1, 12], "600 K": [0.051, 0.45, 3.4, 11], "900 K": [0.13, 0.34, 2.6, 9.5]}}, "undoped_seebeck_coefficient_microvolt_per_K": {"300 K": -116, "600 K": -60, "900 K": -50}, "undoped_seebeck_coefficient_with_scattering_by_density_of_states_microvolt_per_K": {"300 K": -534, "600 K": -300, "900 K": -204}, "undoped_seebeck_coefficient_by_axis_microvolt_per_K": {"a": {"300 K": -287, "600 K": -118, "900 K": -85}, "c": {"300 K": 555, "600 K": 253, "900 K": 176}}, "undoped_conductivity_over_relaxation_time_1e18_per_ohm_m_s": {"300 K": 0.00012, "600 K": 0.036, "900 K": 0.3}, "undoped_conductivity_over_relaxation_time_by_axis_1e18_per_ohm_m_s": {"a": {"300 K": 0.00015, "600 K": 0.046, "900 K": 0.38}, "c": {"300 K": 7.6e-05, "600 K": 0.017, "900 K": 0.12}}, "undoped_carriers_of_each_sign_per_cm3": {"300 K": 690000000000000.0, "600 K": 2.5e+17, "900 K": 2.5e+18}, "fermi_level_below_the_valence_band_top_eV": {"300 K": [-0.06, 0.0, 0.1, 0.36], "600 K": [-0.19, -0.07, 0.07, 0.34], "900 K": [-0.26, -0.17, 0.02, 0.32]}, "conductivity_mass_in_electron_masses": {"300 K": [0.37, 0.38, 0.46, 1.1], "600 K": [0.47, 0.48, 0.54, 1.2], "900 K": [0.59, 0.6, 0.66, 1.3]}, "seebeck_mass_in_electron_masses": {"300 K": [0.69, 0.71, 0.72, 0.52], "600 K": [0.71, 0.71, 0.7, 0.62], "900 K": [0.71, 0.71, 0.71, 0.69]}, "highest_power_factor_over_relaxation_time_1e10_W_per_m_K2_s": {"300 K": 6.4, "600 K": 13, "900 K": 18}, "doping_at_that_power_factor_per_cm3": {"300 K": 4e+19, "600 K": 9e+19, "900 K": 1e+20}, "seebeck_coefficient_at_that_power_factor_microvolt_per_K": {"300 K": 150, "600 K": 168, "900 K": 173}, "gap_of_these_bands_eV": 0.48}, "structure": {"cell": {"a": 5.515, "c": 18.292}, "sites": [["Ba", "4e", 0, 0, 0.1749], ["Sr", "4c", 0, 0.5, 0], ["Bi", "4e", 0, 0, 0.3694], ["S", "2a", 0, 0, 0]], "relaxed_in": "r²SCAN+rVV10", "starting_structure": "a calculated one from the Alexandria database"}, "ground_state": {"method": "r²SCAN+rVV10", "program": "dft", "energy_above_hull_meV_per_atom": 17, "magnetic_order": "none"}, "notes_on_the_results": {"notes": ["The undoped crystal's own electrons and holes change the coefficient by 10 μV/K or more up to 10¹⁸ per cm³ at 600 K and up to 10¹⁹ at 900 K, and the second set's often at heavier doping and lower temperature too. Those values hang on the gap, and on giving electrons and holes the same relaxation time. r²SCAN usually makes a gap too narrow. HSE06 gives these bands a gap of 0.60 eV.", "The bands have a gap of 0.48 eV, against a gap of 0.89 eV without spin–orbit coupling.", "Within 0.3 eV of their top, the valence bands have maxima at Γ (one valley) and at the zone-boundary point k = (0, 0, 1) (one valley, 0.02 eV lower). Here k is in the reciprocal axes of the conventional cell. Valleys with a barrier of under 15 meV between them count as one. Where two bands cross, the interpolation can make the crossing look like a valley.", "The sums count the calculated bands' states within 1.2 eV of the band edges, with BoltzTraP2's limit on the Fermi function's argument (fd._FD_XMAX) set to 60. For the second set, our script finds the mean squared velocity at each energy in bins of 0.005 meV, on up to eight randomly shifted k-meshes.", "BoltzTraP2 interpolated the bands from 189 k-points that symmetry leaves distinct, and misses further points near the edges by about 1 meV. The crystal's lattice planes lie up to 9.1 Å apart, so each k-point near a band edge was put on a line of 12 across the zone, at right angles to those planes. As a check, the sums were repeated with lines of half as many, and with a Fourier series that is smoother from one line to the next, each time with other random shifts. That changes the given tables of Seebeck coefficients and conductivities by 2% or less, with a coefficient's size taken as at least 86 μV/K and at most 500."]}, "run_times": {"this_property": ["r²SCAN single point, 2 runs (7 atoms): 9 s (32 k-points) and 13 s (147 k-points) on 4 vCPUs (AMD EPYC).", "r²SCAN single point with band energies, 4 runs (7 atoms, 100 k-points): from 12 s (bands at 6 k-points) to 22 s (bands at 59 k-points) on 4 vCPUs (AMD EPYC), summing to 60 s.", "r²SCAN+SOC single point with band energies, 4 runs (7 atoms, 64 k-points): from 13 s (bands at 20 k-points) to 19 s (bands at 43 k-points) on 16 vCPUs (Intel Xeon), summing to 63 s.", "r²SCAN+SOC single point with band energies (7 atoms, 64 k-points, bands at 108 k-points): 4.8 min on 4 vCPUs (Intel Xeon).", "BoltzTraP2, band interpolation and Boltzmann transport, 3 runs (7 atoms, 9 bands): from 11 s to 19 s (both of those: 189 irreducible k-points) on 4 vCPUs (Intel Xeon), summing to 47 s.", "BoltzTraP2, band interpolation and search for valleys (7 atoms, 9 bands, 87 irreducible k-points): 4 s on 4 vCPUs (AMD EPYC).", "Together these used 45 vCPU-minutes."]}}